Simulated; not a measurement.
{"formula": "Cr7Se8", "space_group": "C2/m", "property": "band gap", "method": {"name": "HSE06, without phonons or spin–orbit coupling", "program": "dft", "known_error": "In our tests HSE06 and r²SCAN disagreed on which magnets are half-metals, as on Co₂MnSi and Co₂FeSi, and we have no test of one spin's gap against measurement."}, "notes": ["HSE06 exaggerates a metal's splitting of the spins, and can make a half-metal of one that really has no such gap, or no moments.", "The calculation keeps the crystal's symmetry, so it could miss a gap that needs orbitals or charges to order, or atoms to pair.", "The remaining notes are on the crystal's structure and ground state.", "Without a U, r²SCAN can turn an insulating sulfide or selenide with moments into a metal, as r²SCAN did GaV₄S₈ in our tests, though most such metals had no gap in HSE06 either.", "r²SCAN can give a metal moments that are too large, or that the real one lacks, and can choose the wrong order.", "r²SCAN's large moments on Cr made several metals' volumes over 5% too large in our tests.", "r²SCAN puts the magnetic metals Cr, Fe and Co too low in energy beside many of their compounds, so this crystal's energy above the hull may be too high."], "caution": "The crystal's structure or ground state is in some doubt; see the notes after the results.", "structure": {"cell": {"a": 12.222, "b": 7.474, "c": 8.829, "beta": 133.06}, "sites": [["Cr", "2a", 0, 0, 0], ["Cr", "4f", 0.25, 0.25, 0.5], ["Cr", "4h", 0, 0.2678, 0.5], ["Cr", "4i", 0.2647, 0, 0.0073], ["Se", "4i", 0.0349, 0, 0.3317], ["Se", "4i", 0.4522, 0, 0.6666], ["Se", "8j", 0.2162, 0.2428, 0.1693]], "relaxed_in": "r²SCAN", "starting_structure": "a measured one from the Crystallography Open Database"}, "values": {"band_gap_eV": 0.0, "gap_of_one_spin_eV": 2.5}, "ground_state": {"method": "r²SCAN", "program": "dft", "energy_above_hull_meV_per_atom": 9, "band_gap_eV": 0.0, "magnetic_order": "ferromagnetic"}, "notes_on_the_results": {"notes": ["It is a half-metal in HSE06: the minority spin has a gap of 2.50 eV, with the Fermi level about 1.6 eV above the gap's lower edge.", "In r²SCAN it is a half-metal too.", "The remaining notes are on the crystal's structure and ground state.", "Its volume ends 5% larger than in the measured structure from which it began, which is beyond the usual error."]}, "run_times": {"this_property": ["HSE06 single point with band energies, 2 runs (15 atoms, 45 k-points, bands at 14 k-points, spin-polarised): 12 to 13 min each on 16 vCPUs.", "PBEsol+U single point, 6 runs (15 atoms, 2×2×2 k-mesh, spin-polarised): 8 to 17 s each on 4 vCPUs (AMD EPYC), summing to 80 s.", "PBEsol+U search for the lowest filling of the orbitals (15 atoms, 2×2×2 k-mesh, spin-polarised, light settings): 1.8 min on 4 vCPUs (AMD EPYC).", "Together these used 6.9 vCPU-hours."]}}